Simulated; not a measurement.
{"formula": "C18H12AuS12", "space_group": "P-1", "property": "optical response and colour of a metal", "method": {"name": "r²SCAN+rVV10", "program": "dft", "known_error": "In our tests on 21 metals, its reflectance near 633 nm missed the measured one by 4 percentage points in the median, but by 19 to 28 in copper, TiN and AuAl₂, and in an earlier test by 38 in VN."}, "notes": ["The spectrum is that of independent particles, without local fields or spin–orbit coupling. The free electrons' damping isn't calculated, but taken as 0.1 eV. The transitions between bands are smeared by 0.1 eV, and their lifetimes, which would smooth peaks and dips, are left out.", "A reflectance is a flat surface's at normal incidence, and the colour is that of its mirror reflection in daylight. They and ε are means over polarisations. The film is free-standing and has that mean ε, and the sunlight is AM1.5G. The sphere is far smaller than the wavelength, and a value for a range is a mean over photon energy.", "These are the figures of the magnetic order that is given, and can change much with that order. The plasma energy and colour can be far off if the moments are false.", "The lowest plasmon is taken as the first energy at which ε₁ rises through zero with an ε₂ under 2, or under 5 if that zero is sharp. The strongest peak of energy loss can lie far higher.", "The remaining notes are on the crystal's structure and ground state.", "Without a U, r²SCAN+rVV10 can turn an insulating salt or complex with moments into a metal."], "caution": "The crystal's structure or ground state is in some doubt; see the notes after the results.", "structure": {"cell": {"a": 6.363, "b": 7.296, "c": 12.103, "alpha": 89.47, "beta": 83.35, "gamma": 76.66}, "sites": [["Au", "1a", 0, 0, 0], ["C", "2i", 0.107, 0.8848, 0.7442], ["C", "2i", 0.107, 0.4168, 0.8142], ["C", "2i", 0.2348, 0.4558, 0.9102], ["C", "2i", 0.2812, 0.3673, 0.7185], ["C", "2i", 0.3076, 0.8861, 0.7733], ["C", "2i", 0.3707, 0.7844, 0.566], ["C", "2i", 0.4608, 0.7259, 0.4602], ["C", "2i", 0.4794, 0.4217, 0.8642], ["C", "2i", 0.4798, 0.369, 0.7456], ["H", "2i", 0.0269, 0.3002, 0.8329], ["H", "2i", 0.0199, 0.4599, 0.2027], ["H", "2i", 0.1741, 0.6009, 0.9408], ["H", "2i", 0.2135, 0.3632, 0.9799], ["H", "2i", 0.4193, 0.6913, 0.0923], ["H", "2i", 0.4572, 0.4519, 0.128], ["S", "2i", 0.0933, 0.825, 0.6069], ["S", "2i", 0.1328, 0.0593, 0.1669], ["S", "2i", 0.261, 0.3089, 0.5825], ["S", "2i", 0.3035, 0.6879, 0.3577], ["S", "2i", 0.3568, 0.9421, 0.905], ["S", "2i", 0.4746, 0.1734, 0.3316]], "relaxed_in": "r²SCAN+rVV10", "starting_structure": "a measured one from the Crystallography Open Database"}, "values": {"unscreened_plasma_energy_of_free_electrons_eV": 0.99, "least_unscreened_plasma_energy_over_polarisations_eV": 0.54, "polarisation_of_plasmon_and_onset": "in the direction in which the crystal conducts best", "lowest_plasmon_eV": 0.72, "interband_onset_eV": null, "width_of_clear_window_above_plasmon_eV": 0.16, "reflectance_percent": {"450 nm": 22, "550 nm": 16, "633 nm": 13, "650 nm": 13}, "permittivity_at_633_nm": {"ε1": 4.7, "ε2": 0.27}, "interband_ε2": {"0.5 eV": 2.3, "0.75 eV": 3.0, "1 eV": 4.4, "1.25 eV": 1.4, "1.5 eV": 0.84, "2 eV": 0.22, "3 eV": 5.1, "5 eV": 3.6}, "colour_CIELAB": {"L*": 47, "a*": -2, "b*": -10, "C*": 10}, "sunlight_absorbed_by_an_opaque_piece_percent": 83, "daylight_through_a_10_nm_film_percent": 89, "width_of_hyperbolic_range_eV": 0.4, "absorption_of_a_small_sphere_in_water_um2_per_um3": {"400 to 700 nm": 3.0, "700 to 1350 nm": 3.2}, "mean_interband_ε2_from_800_to_2500_nm": 2.4}, "ground_state": {"method": "r²SCAN+rVV10", "program": "dft", "energy_above_hull_meV_per_atom": 200, "magnetic_order": "ferromagnetic", "kind_of_order_is_decided_in_this_method": false}, "notes_on_the_results": {"notes": ["The free electrons' plasma energy is 0.99 eV (1.4 at 38° from a, 0.8 at 29° from b and 0.5 at 18° from c). The plasmon is given for light polarised in the direction in which the crystal conducts best. With the transitions between bands, the lowest plasmon lies at 0.72 eV, where that polarisation's ε₁ rises through zero and ε₂, with the free electrons' part, is 1.5.", "Up to 8 eV, the mean ε₂ of the transitions between bands has 6 peaks, of which the lowest in energy and the most prominent are 4.4 at 1.0 eV, 5.3 at 3.0 eV, 3.7 at 5.0 eV and 3.7 at 6.5 eV. For light polarised in the direction in which the crystal conducts best, the ε₂ of the transitions between bands is already over 1 at 0.3 eV, the lowest energy that is looked at, so no onset is given. But it falls under 1 higher up. Counting only energies below 5 eV, it stays there longest from 1.19 eV, and that stretch ends at 2.48 eV. It stays under 1 from the plasmon up to 0.88 eV, which is a clear window of 0.16 eV.", "At 633 nm, by axis, ε is 2.8 + 0.06i at 17° from b, 5.3 + 0.25i at 12° from c and 6.2 + 0.49i at 4° from a. Depending on the polarisation, the reflectance runs from 6 to 18%, a contrast of 12 points.", "Between 0.5 and 5 eV, a small sphere of it in water absorbs with its most prominent peak at 0.61 eV, where its cross-section for each volume is 15 μm² per μm³ and ε is −3.3 + 1.6i for the polarisation that absorbs most. By 5 eV that cross-section has risen further, to 21. The sphere's plasmon needs ε₁ near −3.5 and a small ε₂.", "From 0.32 eV to 0.72 eV the crystal is hyperbolic: ε₁ is negative for one polarisation and positive for another, and in both larger in size than ε₂. The loss matters least at 0.52 eV, where ε is −6.3 + 2.5i at 52° from a and 9.8 + 4.4i at 13° from c. Its lower end is set by the positive ε₁, and just beyond it ε is 6.6 + 6.9i at 5° from c. Its upper end is set by the negative ε₁, and just beyond it ε is −1.1 + 1.2i at 42° from b.", "The remaining notes are on the crystal's structure and ground state.", "The magnetic order is undecided, since no order with opposed spins was tried. DFT often gives a metal weak moments that the real one lacks, so this one's may not be real.", "The ground state's Fermi level lies about 0.5 eV below a gap of about 1.1 eV, with 3 holes between them for every 43 atoms."]}, "run_times": {"this_property": ["r²SCAN+rVV10 single point with independent-particle optics (43 atoms, 168 k-points, 84-point k-mesh for the optics, 259 bands, k·p interpolation between the k-points, spin-polarised): 5.5 min on 16 vCPUs (AMD EPYC)."]}}